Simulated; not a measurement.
{"formula": "CsRbMn2Br6", "space_group": "C2/c", "property": "altermagnetism and spin splitting", "method": {"name": "r²SCAN+U+rVV10 (U = 1.7 eV on Mn)", "program": "dft", "known_error": "Its classing of a given order agreed with a second analysis for all 137 antiferromagnets in our tests, so it is as sure as the calculated order and structure."}, "notes": ["These values belong to the calculated collinear order, which may well not be the real one, and another order would have others.", "The remaining notes are on the crystal's structure and ground state.", "In our tests on five chlorides and bromides, the gap in r²SCAN with a U was up to 1.5 eV too narrow.", "r²SCAN+U+rVV10 can choose the wrong magnetic order, or give one to a crystal that really has none."], "caution": "Some of these results are doubtful; see the notes after them.", "structure": {"cell": {"a": 15.293, "b": 13.234, "c": 7.779, "beta": 104.75}, "sites": [["Cs", "4e", 0, 0.1802, 0.25], ["Rb", "4e", 0, 0.6127, 0.25], ["Mn", "8f", 0.218, 0.089, 0.746], ["Br", "8f", 0.1156, 0.4123, 0.172], ["Br", "8f", 0.1641, 0.2602, 0.6512], ["Br", "8f", 0.1415, 0.0353, -0.0059]], "relaxed_in": "r²SCAN+U+rVV10 (U = 1.7 eV on Mn)", "starting_structure": "a calculated one from the Alexandria database"}, "values": {"is_altermagnet": false, "largest_spin_moment_within_a_sphere_μB": 4.4, "best_other_order_less_best_altermagnet_meV_per_magnetic_atom": -0.1}, "ground_state": {"method": "r²SCAN+U+rVV10", "program": "dft", "energy_above_hull_meV_per_atom": 101, "magnetic_order": "antiferromagnetic"}, "notes_on_the_results": {"notes": ["In the calculated order, spins are opposed in all of the Mn–Mn pairs at 4.55 Å and in all at 5.72 Å. The real crystal's pattern can be another.", "It isn't an altermagnet, since an inversion takes one spin's atoms to the other's, which makes the two spins' bands the same at every k-point. Of the orders that were searched, the best altermagnet lies within 0.5 meV per Mn of it, which is too close to rank. That compares the best order of each sort on the structure and k-points of the search's rougher runs, and so leaves out what each gains by relaxing.", "The remaining notes are on the crystal's structure and ground state.", "The crystal's relaxation moved far from the starting structure."]}}